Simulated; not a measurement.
{"formula": "Sr4CaO5", "space_group": "I4/m", "property": "infrared spectrum", "method": {"name": "r²SCAN, from the harmonic vibrations at Γ and the Born charges", "program": "dft", "known_error": "In our tests of r²SCAN on 200 measured infrared and Raman lines of 41 crystals, half of the frequencies were within 1.6% and nine in ten within 7%, soft ones worst, but no intensity was compared with a measurement."}, "notes": ["By symmetry, the optical modes are 4Ag + 4Bg + 2Eg, seen in Raman spectra alone; 3Au + 5Eu, seen in infrared spectra alone; and 2Bu, seen in neither.", "The lines are at their harmonic, transverse frequencies. Stability away from Γ wasn't calculated. Intensities are areas, averaged over directions and for a mole of the formula as it's written. A relative one has the largest as 100, and is null where symmetry forbids the line. Brackets give the direction of the field that is absorbed. Only the main shares of the kinetic energy are given. A line with no motion named may still stretch bonds.", "The remaining notes are on the crystal's structure and ground state.", "The gap in r²SCAN is typically 20 to 30% too narrow, by our tests."], "structure": {"cell": {"a": 8.044, "c": 5.101}, "sites": [["Sr", "8h", 0.2021, 0.3995, 0], ["Ca", "2a", 0, 0, 0], ["O", "2b", 0, 0, 0.5], ["O", "8h", 0.0952, 0.7102, 0]], "relaxed_in": "r²SCAN", "starting_structure": "a calculated one from the Alexandria database"}, "values": {"infrared_active_lines": 8, "strongest_line_cm-1": 210, "its_intensity_km_per_mol": 3100, "total_intensity_km_per_mol": 6438, "highest_polar_longitudinal_frequency_cm-1": 493, "lines": [{"frequency_cm-1": 130, "symmetry": "Au (∥ c)", "relative_intensity": 20, "raman_active": false, "kinetic_energy": "O 50%, Ca 50%", "motion": "stretches Ca–O"}, {"frequency_cm-1": 132, "symmetry": "Ag", "relative_intensity": null, "raman_active": true, "kinetic_energy": "Sr 100%"}, {"frequency_cm-1": 138, "symmetry": "Bg", "relative_intensity": null, "raman_active": true, "kinetic_energy": "Sr 100%"}, {"frequency_cm-1": 144, "symmetry": "Eu (⊥ c)", "relative_intensity": 4, "raman_active": false, "kinetic_energy": "Sr 83%"}, {"frequency_cm-1": 153, "symmetry": "Bu", "relative_intensity": null, "raman_active": false, "kinetic_energy": "Sr 98%"}, {"frequency_cm-1": 157, "symmetry": "Eg", "relative_intensity": null, "raman_active": true, "kinetic_energy": "Sr 98%"}, {"frequency_cm-1": 185, "symmetry": "Bg", "relative_intensity": null, "raman_active": true, "kinetic_energy": "Sr 99%"}, {"frequency_cm-1": 190, "symmetry": "Ag", "relative_intensity": null, "raman_active": true, "kinetic_energy": "Sr 97%"}, {"frequency_cm-1": 210, "symmetry": "Eu (⊥ c)", "relative_intensity": 100, "raman_active": false, "kinetic_energy": "O 71%, Ca 16%", "motion": "stretches Sr–O and Ca–O"}, {"frequency_cm-1": 211, "symmetry": "Au (∥ c)", "relative_intensity": 27, "raman_active": false, "kinetic_energy": "O 46%, Ca 29%, Sr 24%"}, {"frequency_cm-1": 229, "symmetry": "Eu (⊥ c)", "relative_intensity": 18, "raman_active": false, "kinetic_energy": "Ca 55%, Sr 28%, O 17%"}, {"frequency_cm-1": 243, "symmetry": "Bg", "relative_intensity": null, "raman_active": true, "kinetic_energy": "O 99%"}, {"frequency_cm-1": 289, "symmetry": "Bu", "relative_intensity": null, "raman_active": false, "kinetic_energy": "O 98%", "motion": "stretches Sr–O"}, {"frequency_cm-1": 292, "symmetry": "Au (∥ c)", "relative_intensity": 22, "raman_active": false, "kinetic_energy": "O 86%", "motion": "stretches Sr–O"}, {"frequency_cm-1": 292, "symmetry": "Eg", "relative_intensity": null, "raman_active": true, "kinetic_energy": "O 98%", "motion": "stretches Sr–O"}, {"frequency_cm-1": 295, "symmetry": "Ag", "relative_intensity": null, "raman_active": true, "kinetic_energy": "O 99%", "motion": "stretches Sr–O"}, {"frequency_cm-1": 312, "symmetry": "Eu (⊥ c)", "relative_intensity": 13, "raman_active": false, "kinetic_energy": "O 95%", "motion": "stretches Sr–O"}, {"frequency_cm-1": 345, "symmetry": "Ag", "relative_intensity": null, "raman_active": true, "kinetic_energy": "O 98%"}, {"frequency_cm-1": 373, "symmetry": "Bg", "relative_intensity": null, "raman_active": true, "kinetic_energy": "O 100%", "motion": "stretches Sr–O"}, {"frequency_cm-1": 377, "symmetry": "Eu (⊥ c)", "relative_intensity": 4, "raman_active": false, "kinetic_energy": "O 95%", "motion": "stretches Sr–O"}]}, "ground_state": {"method": "r²SCAN", "program": "dft", "energy_above_hull_meV_per_atom": 20, "magnetic_order": "none"}, "notes_on_the_results": {"notes": ["The Born charges, as means over directions and each element's atoms, are 2.42 for Sr, 2.30 for Ca and −2.40 for O."]}, "run_times": {"this_property": ["r²SCAN DFPT Γ-point phonons, permittivity and Born charges with their ground state (10 atoms, 48 k-points, further k-points of its own for the field's response): 15 s on 16 vCPUs (AMD EPYC)."]}}